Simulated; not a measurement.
{"formula": "Ce5Sb3", "space_group": "P6_3/mcm", "property": "a calculation that gave no result", "of": {"calculation": "magnetocrystalline anisotropy", "settings": {"functional": "r2SCAN", "self-consistent": false}}, "method": {"name": "magnetocrystalline anisotropy, for the crystal as relaxed in r²SCAN+rVV10", "program": "dft"}, "notes": ["The remaining notes are on the crystal's structure and ground state.", "r²SCAN leaves the 4f electron of trivalent Ce at the Fermi level, which can make an insulator a metal. A partly filled 4f shell has several states in r²SCAN, and a calculation can end in one that is up to 0.1 eV per atom above the lowest.", "r²SCAN+rVV10 can give a metal moments that are too large, or that the real one lacks, and can choose the wrong order."], "structure": {"cell": {"a": 9.42, "c": 6.449}, "sites": [["Ce", "4d", "1/3", "2/3", 0], ["Ce", "6g", 0.2544, 0, 0.25], ["Sb", "6g", 0.6163, 0, 0.25]], "relaxed_in": "r²SCAN+rVV10", "starting_structure": "a calculated one from the Materials Project"}, "ground_state": {"method": "r²SCAN+rVV10", "program": "dft", "energy_above_hull_meV_per_atom": 33, "magnetic_order": "ferrimagnetic"}, "notes_on_the_results": {"notes": ["The anisotropy is not settled, since the spins' response to spin–orbit coupling could not be solved."]}, "run_times": {"this_calculation": ["r²SCAN single point with force-theorem magnetic anisotropy, stopped by an error (16 atoms, 96 k-points, spin-polarised): 6.1 min on 16 vCPUs (AMD EPYC)."]}}